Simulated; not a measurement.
{"formula": "La2CoGe", "space_group": "P2_1/m", "property": "optical response and colour of a metal", "method": {"name": "r²SCAN", "program": "dft", "known_error": "In our tests on 21 metals, its reflectance near 633 nm missed the measured one by 4 percentage points in the median, but by 19 to 28 in copper, TiN and AuAl₂, and in an earlier test by 38 in VN."}, "notes": ["The spectrum is that of independent particles, without local fields or spin–orbit coupling. The free electrons' damping isn't calculated, but taken as 0.1 eV. The transitions between bands are smeared by 0.1 eV, and their lifetimes, which would smooth peaks and dips, are left out.", "A reflectance is a flat surface's at normal incidence, and the colour is that of its mirror reflection in daylight. They and ε are means over polarisations. The film is free-standing and has that mean ε, and the sunlight is AM1.5G. The sphere is far smaller than the wavelength, and a value for a range is a mean over photon energy.", "r²SCAN misplaces the f levels of La, so the transitions from or to them are unreliable.", "The lowest plasmon is taken as the first energy at which ε₁ rises through zero with an ε₂ under 2, or under 5 if that zero is sharp. The strongest peak of energy loss can lie far higher. Over 8 eV ε₁ often grazes zero, so the plasmon can be many eV wide, and another zero could have counted. Its energy hasn't been tested against measurement.", "The remaining notes are on the crystal's structure and ground state.", "r²SCAN puts the magnetic metals Cr, Fe and Co too low in energy beside many of their compounds, so one that has been made can seem unstable, most of all where that element is among its competing phases."], "values": {"unscreened_plasma_energy_of_free_electrons_eV": 2.14, "least_unscreened_plasma_energy_over_polarisations_eV": 1.44, "polarisation_of_plasmon_and_onset": "in the direction in which the crystal conducts best", "lowest_plasmon_eV": 12.39, "interband_onset_eV": null, "reflectance_percent": {"450 nm": 49, "550 nm": 47, "633 nm": 49, "650 nm": 49}, "permittivity_at_633_nm": {"ε1": 2.9, "ε2": 18}, "interband_ε2": {"0.5 eV": 26, "0.75 eV": 30, "1 eV": 24, "1.25 eV": 24, "1.5 eV": 23, "2 eV": 17, "3 eV": 13, "5 eV": 7.0}, "colour_CIELAB": {"L*": 74, "a*": 2, "b*": -1, "C*": 2}, "sunlight_absorbed_by_an_opaque_piece_percent": 50, "daylight_through_a_10_nm_film_percent": 28, "width_of_hyperbolic_range_eV": 0.0, "absorption_of_a_small_sphere_in_water_um2_per_um3": {"400 to 700 nm": 15, "700 to 1350 nm": 5.2}, "mean_interband_ε2_from_800_to_2500_nm": 26}, "structure": {"cell": {"a": 5.989, "b": 4.487, "c": 7.997, "beta": 104.93}, "sites": [["La", "2e", 0.2494, 0.25, 0.456], ["La", "2e", 0.2363, 0.25, 0.9122], ["Co", "2e", 0.4893, 0.25, 0.2591], ["Ge", "2e", 0.6862, 0.25, 0.797]], "relaxed_in": "r²SCAN", "starting_structure": "a calculated one from the Alexandria database"}, "ground_state": {"method": "r²SCAN", "program": "dft", "energy_above_hull_meV_per_atom": 161, "magnetic_order": "none"}, "notes_on_the_results": {"notes": ["The free electrons' plasma energy is 2.14 eV (2.7 along b, 2.1 at 6° from c and 1.4 nearly perpendicular to the bc plane). The plasmon is given for light polarised in the direction in which the crystal conducts best. That polarisation's ε₁ first rises through zero at 0.55 eV, but with an ε₂ of 30 that is too damped to count as a plasmon. The lowest zero that is sharp, or has little loss, is the plasmon at 12.39 eV.", "For light polarised in the direction in which the crystal conducts best, the ε₂ of the transitions between bands is already over 1 at 0.3 eV, the lowest energy that is looked at, so no onset is given. A clear window, in which it stays under 1 just above the plasmon, is looked for only where the plasmon lies under 5 eV.", "At 633 nm, by axis, ε is −1.9 + 24i at 21° from c, 4.4 + 16i at 36° from a and 6.1 + 13i along b. Depending on the polarisation, the reflectance runs from 42 to 58%, a contrast of 16 points.", "The absorption of a small sphere of it in water has no strong, clear peak between 0.5 and 5 eV, but rises to 72 μm² per μm³ by 5 eV. The sphere's plasmon needs ε₁ near −3.5 and a small ε₂.", "From 1.82 eV to 4.46 eV, ε₁ is negative for one polarisation and positive for another, and that is the widest of several such stretches. But to count as hyperbolic it has to be larger in size than ε₂ in both, and no such range is 0.05 eV wide. Within that stretch it comes nearest at 4.28 eV, where ε is −2.5 + 9.2i at 28° from a and 0.99 + 8.4i along b."]}, "run_times": {"this_property": ["r²SCAN single point with independent-particle optics (8 atoms, 280 k-points, 140-point k-mesh for the optics, 170 bands, k·p interpolation between the k-points): 1.7 min on 4 vCPUs (Intel Xeon)."]}}